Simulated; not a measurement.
{"formula": "BaRuTeO6", "space_group": "P312", "property": "band gap and magnetic moments under pressure", "method": {"name": "r²SCAN, from cells of slightly less and more volume with the shape and atoms relaxed, at 0 K", "program": "dft", "known_error": "In our tests of r²SCAN on nine mostly stiff crystals without moments, the gap's dE/d ln V was on average 1.0 eV from the measured one and its dE/dP 7 meV per GPa, though a soft crystal's error per GPa can be many times that, and those tests say nothing of a magnet's slopes."}, "notes": ["The slopes leave out spin–orbit coupling, which can change them.", "The remaining notes are on the crystal's structure and ground state.", "The magnetic orders were compared without spin–orbit coupling, which is strong on Ru, and can change which is lowest.", "r²SCAN can choose the wrong magnetic order, or give one to a crystal that really has none."], "caution": "Some of these results are doubtful; see the notes after them.", "values": {"gap_slope_with_pressure_meV_per_GPa": 1.1, "gap_slope_with_log_volume_eV": -0.1, "least_direct_gap_slope_with_log_volume_eV": 0.16, "log_moment_slope_with_log_volume": 0.07, "hydrostatic_bulk_modulus_GPa": 89.3}, "structure": {"cell": {"a": 5.273, "c": 5.759}, "sites": [["Ba", "1a", 0, 0, 0], ["Ru", "1d", "1/3", "2/3", 0.5], ["Te", "1f", "2/3", "1/3", 0.5], ["O", "6l", 0.3905, 0.0066, 0.6917]], "relaxed_in": "r²SCAN", "starting_structure": "a calculated one, made by putting other elements into a structure from the Materials Project or the Crystallography Open Database and relaxing it with the learned potential PET-OMat"}, "ground_state": {"method": "r²SCAN", "program": "dft", "energy_above_hull_meV_per_atom": 0, "band_gap_eV": 0.69, "band_gap_with_spin_orbit_eV": 0.62, "magnetic_order": "antiferromagnetic", "kind_of_order_is_decided_in_this_method": false}, "notes_on_the_results": {"notes": ["With 2% less and more volume (steps of 0.02 in ln V), and the shape and atoms relaxed, in the same magnetic order, the pressure changes by +1.87 and −1.70 GPa, which is a bulk modulus of 89.3 GPa. Each 1% of volume changes a by 0.17% and c by 0.66%.", "The r²SCAN gap changes by +1 meV when squeezed and by −3 meV when stretched, so dE/d ln V is −0.10 eV and dE/dP is 1.1 meV per GPa. The two sides differ, so that slope is rough.", "The least direct gap changes by −2 meV when squeezed and by +4 meV when stretched, so its dE/d ln V is 0.16 eV and its dE/dP is −1.8 meV per GPa.", "The integral of the spin density's size, which is 0.23 μB per atom, changes by −0.14% when squeezed and by +0.13% when stretched, so d ln m/d ln V is 0.07.", "A slope of under 1 eV in the volume is within the method's error, so even its sign is unsure.", "The remaining notes are on the crystal's structure and ground state.", "The magnetic order is undecided, since the lowest states are too close to rank with confidence.", "The gap depends on the order: in r²SCAN and on the same k-points, another state, with a net moment of 2.0 μB per formula unit, has a gap that is 0.09 eV narrower.", "Without a U, the gap in r²SCAN of a compound with moments on an open d shell can be several times too narrow."]}, "run_times": {"this_property": ["r²SCAN relaxation in a fixed cell, 5 runs (18 atoms, 196 k-points, spin-polarised): from 21 s (2 steps) to 36 s (4 steps) on 16 vCPUs (AMD EPYC), summing to 2.2 min.", "r²SCAN single point with band energies, 3 runs (18 atoms, 196 k-points, bands at 34 k-points, spin-polarised): 22 to 26 s each on 16 vCPUs (AMD EPYC), summing to 73 s.", "Together these used 55 vCPU-minutes."]}}